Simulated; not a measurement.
{"formula": "Cr4As3P", "space_group": "Pmm2", "property": "Bader charges", "method": {"name": "r²SCAN, with Bader's analysis of the density", "program": "our DFT code", "known_error": "In our tests on over 100 crystals, our DFT code's and VASP's mean charges of an element differed by 0.01 e in the median, and by about 0.3 e at most, in perchlorates, where our DFT code's match a calculation with all the electrons."}, "notes": ["Sites are numbered by element in the order of the structure's list, and are given only where an element's atoms differ by 0.05 e or more.", "A Bader charge is not an oxidation state: in a salt it's usually smaller, and in an alloy it also counts how the atoms share the space.", "Our own script averages the atoms' charges, and gives any maximum of the density on a bond between two like atoms of a non-metal or metalloid to those atoms.", "Electrons between the atoms, as in an electride, count as an atom's unless the density has a maximum there.", "The remaining notes are on the crystal's structure and ground state.", "r²SCAN puts the magnetic metals Cr, Fe and Co too low in energy beside many of their compounds, so one that has been made can seem unstable, most of all where that element is among its competing phases.", "r²SCAN can give a metal moments that are too large, or that the real one lacks, and can choose the wrong order.", "r²SCAN's large moments on Cr made several metals' volumes over 5% too large in our tests."], "caution": "The crystal's structure or ground state is in some doubt; see the notes after the results.", "values": {"mean_charges_e": {"Cr": 1.02, "As": -0.97, "P": -1.17}, "charges_of_unlike_sites_e": {"As1": -1.03, "As2": -0.93, "As3": -0.94}, "mean_basin_volumes_Å3": {"Cr": 10.8, "As": 22.0, "P": 20.7}}, "structure": {"cell": {"a": 3.683, "b": 5.629, "c": 6.252}, "sites": [["Cr", "2g", 0, 0.255, 0], ["Cr", "2h", 0.5, 0.2566, 0.4765], ["As", "1a", 0, 0, 0.3306], ["As", "1b", 0, 0.5, 0.6566], ["As", "1c", 0.5, 0, 0.8207], ["P", "1d", 0.5, 0.5, 0.1475]], "relaxed_in": "r²SCAN", "starting_structure": "a calculated one from the Open Quantum Materials Database"}, "ground_state": {"method": "r²SCAN", "program": "our DFT code", "energy_above_hull_meV_per_atom": 10, "magnetic_order": "antiferromagnetic"}, "notes_on_the_results": {"notes": ["The remaining notes are on the crystal's structure and ground state.", "The crystal's relaxation moved far from the starting structure."]}, "run_times": {"this_property": ["Our DFT code, r²SCAN single point with Bader charges (16 atoms, 360 k-points, spin-polarised): 78 s on 16 vCPUs (Intel Xeon)."]}}